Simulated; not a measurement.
{"formula": "Dy3Ru4Al12", "space_group": "P6_3/mmc", "property": "magnetic ground state among collinear orders", "method": {"name": "r²SCAN", "program": "our DFT code", "known_error": "On metals with no moment on V to Ni or in an f shell in our tests, it told rightly whether a magnet has a net moment or is an antiferromagnet in 4 of 7, gave moments to 7 of 18 that have no magnetic order, and made weak magnets' moments several times too large. Its competing phases and elements may have used any of our builds. Put on one zero, their energies agreed within 0.13 meV per atom in nine of ten, but about one magnetic run in fifty ended in another state."}, "notes": ["The moments are spins alone, and a site's is that within a sphere whose radius is about 0.4 of its atom's shortest bond.", "A label such as Ru2 counts that element's sites, in the structure's order.", "The polarisation is averaged over about 0.1 eV.", "Dy is calculated as trivalent, with its 4f electrons held in the core, so their moment and levels are left out. Its PAW file is pslibrary's, regenerated with an added f projector that was set by agreement with VASP.", "This is the lowest state found from six collinear starts."], "structure": {"cell": {"a": 8.762, "c": 9.501}, "sites": [["Dy", "6h", 0.1934, 0.3868, 0.25], ["Ru", "2a", 0, 0, 0], ["Ru", "6g", 0.5, 0, 0], ["Al", "2b", 0, 0, 0.25], ["Al", "4f", "1/3", "2/3", 0.0092], ["Al", "6h", 0.561, 0.122, 0.25], ["Al", "12k", 0.1623, 0.3246, 0.5769]], "relaxed_in": "r²SCAN", "starting_structure": "a calculated one from the Materials Project"}, "values": {"magnetic_order_without_4f_moments": "ferromagnetic", "kind_of_order_is_decided_in_this_method": false, "net_moment_without_4f_moments_μB_per_formula_unit": 0.73, "magnetisation_without_4f_moments_T": 0.027, "site_moments_without_4f_moments_μB": {"Dy": 0.05, "Ru2": 0.05}, "spin_polarisation_at_fermi_level_percent_without_4f_moments": 3}, "measured": ["The measured magnetic order of its Dy atoms is antiferromagnetic (quoted by Ishihara et al., arXiv:2605.01447, 2026). The calculation holds the 4f electrons of Dy in the core, and so leaves out their moments.", "A real order can be non-collinear, or repeat over a longer distance than any of the few arrangements that are calculated."], "ground_state": {"method": "r²SCAN", "program": "our DFT code", "energy_above_hull_meV_per_atom": 0}, "notes_on_the_results": {"notes": ["The magnetic order is undecided, since the lowest states are too close to rank with confidence. One of them has a net moment of 0.3 μB per formula unit, and the values are for another. DFT often gives a metal weak moments, outside its 4f shells, that the real one lacks, so this one's may not be real. In the real crystal, ordered 4f spins can induce such weak moments, and set their order."]}}